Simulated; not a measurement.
{"formula": "Nb5NiRu6", "space_group": "Immm", "property": "electric field gradients and quadrupole couplings", "method": {"name": "r²SCAN", "program": "our DFT code", "known_error": "In our tests on 74 crystals, 83 quadrupole couplings of various elements lay typically 10% from the measured ones, and within 25% four times in five, though small ones can be far off."}, "notes": ["The gradients are for atoms at rest. Vzz is the tensor's principal value of largest size. A coupling is the size of eQVzz/h, for the isotope's tabulated quadrupole moment Q (Stone, IAEA, INDC(NDS)-0833, 2021). A site's number counts its element's sites in the structure's order.", "The gradient at Ni is less sure than the known error says. In our repeats of gradients over 0.3 × 10²¹ V/m² that passed our other checks, our DFT code's and VASP's sizes differed by over a quarter at 17 of 48 sites of Ni and 12 of 44 of Ir, against 4% of all others."], "caution": "Some of these results are doubtful; see the notes after them.", "values": {"sites": {"Nb1": {"Vzz_1e21_V_per_m2": -4.99, "asymmetry": 0.3, "Vzz_axis": "along a", "isotope": "93Nb", "quadrupole_coupling_size_MHz": 38.6, "highest_NQR_line_MHz": 6.39}, "Nb2": {"Vzz_1e21_V_per_m2": -2.41, "asymmetry": 0.35, "Vzz_axis": "along c", "isotope": "93Nb", "quadrupole_coupling_size_MHz": 18.7, "highest_NQR_line_MHz": 3.08}, "Nb3": {"Vzz_1e21_V_per_m2": -0.61, "asymmetry": 0.67, "Vzz_axis": "along a", "isotope": "93Nb", "quadrupole_coupling_size_MHz": 4.69, "highest_NQR_line_MHz": 0.752}, "Ni": {"Vzz_1e21_V_per_m2": 3.54, "asymmetry": 0.28, "isotope": "61Ni", "quadrupole_coupling_size_MHz": 13.9, "highest_NQR_line_MHz": 7.03}, "Ru1": {"Vzz_1e21_V_per_m2": 2.66, "asymmetry": 0.95, "isotope": "101Ru", "quadrupole_coupling_size_MHz": 29.5, "highest_NQR_line_MHz": 7.88}, "Ru2": {"Vzz_1e21_V_per_m2": 4.37, "asymmetry": 0.64, "isotope": "101Ru", "quadrupole_coupling_size_MHz": 48.6, "highest_NQR_line_MHz": 13.6}}}, "structure": {"cell": {"a": 4.287, "b": 6.681, "c": 12.786}, "sites": [["Nb", "2a", 0, 0, 0], ["Nb", "4i", 0, 0, 0.3581], ["Nb", "4j", 0.5, 0, 0.1786], ["Ni", "2d", 0.5, 0, 0.5], ["Ru", "4h", 0, 0.2732, 0.5], ["Ru", "8l", 0, 0.2367, 0.1674]], "relaxed_in": "r²SCAN", "starting_structure": "a calculated one from the Alexandria database"}, "ground_state": {"method": "r²SCAN", "program": "our DFT code", "energy_above_hull_meV_per_atom": 59, "magnetic_order": "none"}, "notes_on_the_results": {"notes": ["At Nb3, a coarser mesh of k-points changes the gradient by 8%.", "By Löwdin's projections, Nb1's d orbitals hold 4.15 electrons, and dxy + dx²−y² − (dxz + dyz)/2 − dz² is −0.14, with z along the axis of Vzz; Nb2's d orbitals hold 4.14 electrons, and dxy + dx²−y² − (dxz + dyz)/2 − dz² is −0.05, with z along the axis of Vzz; Nb3's d orbitals hold 4.11 electrons, and dxy + dx²−y² − (dxz + dyz)/2 − dz² is −0.01, with z along the axis of Vzz. These counts move charge from anions to cations, so they compare only between sites with like neighbours, and to about 0.03 electron. A positive imbalance makes Vzz more positive, but uneven p orbitals, which aren't counted, often outweigh it.", "At Ni, Ru1 and Ru2, a coarser mesh of k-points may change the gradient by up to a quarter, or by 0.04 × 10²¹ V/m² where it is small.", "Where the asymmetry is near 1, Vzz's sign and axis say little."]}, "run_times": {"this_property": ["Our DFT code, r²SCAN single point with electric field gradients (12 atoms, 1,080 k-points): 23 s on 16 vCPUs (AMD EPYC).", "Our DFT code, r²SCAN single point with electric field gradients (12 atoms, 480 k-points): 37 s on 4 vCPUs (AMD EPYC).", "Our DFT code, r²SCAN single point (12 atoms, 480 k-points): 39 s on 4 vCPUs (AMD EPYC).", "Together these used 11 vCPU-minutes."]}}